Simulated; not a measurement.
{"material": "amorphous SiO₂/largely crystalline HfO₂ with an oxide layer of 50% Li and 50% Mg", "family": "dipole layers between amorphous silica and largely crystalline hafnia", "design": {"dopant": "Li", "codopant": "Mg", "share": 50}, "added_cations_1e14_per_cm2": {"Li": 3.63, "Mg": 3.63}, "method": "Learned potentials made this structure. NEP89 quenched the two films, and PET-MAD relaxed them, and then, with every mass set to 25 u, melted the middle of the stack at 5000 K, held it at 3200 K for 4.5 ps, cooled it to 1400 K in 9 ps and then to 100 K, and relaxed it. r²SCAN at 500 eV (PAW, Γ point, dipole correction) then relaxed it for up to 12 steps, towards 0.12 eV/Å. Atoms tagged 0 stayed where the potentials put them, and those tagged 2 moved as one body. The undoped stacks' and crystalline oxides' values were calculated beforehand in the DFT code, with the same PAW files. A threshold shift is the vacuum step of a blank, which is the same stack with a layer of HfO₂, less this stack's.", "check_against_measurements": "This method missed its check: for six elements, differences between mean shifts were 0.32 V off, where 0.25 was allowed and predicting no change gives 0.44. That supports a large change's direction, and not its size. The other quantities are unchecked. No measured shift was compared for Li.", "limits": "There is no silicon channel, gate metal or fixed charge, and the layer was put at the interface by hand. The potentials have no explicit long-range electrostatics. PET-MAD's energies favour large dipoles more than r²SCAN's do, so it probably exaggerates differences between layers. The slab's free faces can set its gap. The melt's height is fixed by an assumed volume for each oxide, which the added thickness mostly repeats.", "note": "This is one small glass. Its step scatters from glass to glass by 0.6 to 1.2 V, depending on the layer, so only the mean of many is a prediction. A state's shares are as the DFT code divides it among the atoms, and another division would give other shares.", "zero_of_the_shifts": "The blank only adds HfO₂ to HfO₂, which should shift nothing, yet its vacuum step lies 0.26 ± 0.05 V from that of the stack with no layer, for an unknown cause. So the zero of these shifts is unsure by about that much, and those from the blank were mostly more negative than the measured ones.", "threshold_shift_of_all_cells_V": {"mean": -0.678, "standard_error": 0.085, "cells": 128, "mean_from_the_stack_with_no_layer": -0.414}, "r2SCAN": {"vacuum_step_hafnia_less_silica_eV": 0.244, "slab_gap_eV": 3.78, "highest_filled_state_shares": {"O": 0.96, "Si": 0.0, "Hf": 0.04, "Mg": 0.0, "Li": 0.0}, "lowest_empty_state_shares": {"O": 0.68, "Si": 0.27, "Hf": 0.02, "Mg": 0.01, "Li": 0.03}, "threshold_shift_V": -1.861, "largest_force_left_eV_per_angstrom": 0.039, "dopants": {"Li": {"effective_coordination_number": 3.09, "oxygen_bond_angstrom": 1.914, "share_of_its_oxygens_on_Si": 0.5, "share_of_its_oxygens_on_Hf": 0.67}, "Mg": {"effective_coordination_number": 3.82, "oxygen_bond_angstrom": 2.065, "share_of_its_oxygens_on_Si": 0.29, "share_of_its_oxygens_on_Hf": 0.88}}, "Si_O_Si_bridges": 42, "oxygens_on_one_Si": 12, "O_O_bonds": 0}, "structure_from_the_learned_potentials": {"cell_angstrom": [10.5, 10.5, 28.0], "elements": "O O O O Si O Si O O O O O Si O O Si Si Si O Si Si O O O Si O Si O O Si O O O Si O O O O O Si Si O O Si O O O O O Si Si O O O O O O Si Si O Si O O O Si Si O O Si O O Si O O Hf Hf O O O O O O O O O Hf Hf O Hf O Hf Hf Hf Hf O O Hf O Hf O O O O O O O O Hf Hf O Hf Hf Hf O O O Hf O O O O O O Hf O Hf O O O O O O Hf Hf O O O Hf O O O O Hf Hf O Mg Li Li O O O Mg Mg O Li Mg O Li", "tags": "10110000110111101011100100001110110111110001000101110100000011100101001011211212112221121211122221221211121222221122222121121111121221211112221211111111111111", "positions_angstrom": [[3.149, 8.622, 9.969], [8.443, 6.073, 7.974], [4.095, 7.897, 13.062], [4.934, 10.092, 11.86], [9.724, 2.888, 8.456], [2.887, 0.908, 8.16], [4.263, 3.494, 7.128], [10.034, 6.24, 5.964], [0.755, 9.407, 10.258], [1.654, 0.912, 14.88], [4.219, 4.968, 6.461], [7.612, 5.059, 10.208], [3.66, 1.664, 9.341], [4.554, 6.514, 10.784], [9.873, 6.453, 10.415], [7.697, 0.242, 5.985], [0.353, 1.182, 13.863], [8.454, 5.959, 6.341], [6.278, 0.0, 16.117], [0.664, 5.872, 11.269], [4.89, 6.625, 12.401], [3.634, 6.554, 8.323], [2.22, 6.694, 6.158], [0.448, 1.627, 12.241], [1.938, 1.7, 7.074], [7.77, 4.581, 5.751], [6.352, 8.117, 6.245], [4.83, 7.526, 6.101], [9.632, 2.151, 9.963], [5.929, 0.374, 10.847], [0.402, 4.236, 11.569], [3.028, 2.708, 6.372], [8.917, 8.799, 9.125], [8.921, 5.524, 9.439], [8.655, 2.882, 7.268], [8.717, 3.084, 12.284], [6.493, 6.706, 12.528], [0.942, 6.754, 12.571], [2.751, 0.908, 10.524], [10.1, 2.773, 11.439], [7.491, 9.409, 8.628], [9.236, 10.458, 5.542], [0.541, 7.594, 8.059], [2.271, 9.841, 10.671], [6.641, 9.567, 5.513], [3.904, 3.24, 8.72], [10.012, 4.357, 9.09], [6.75, 9.781, 10.007], [6.643, 8.289, 7.828], [3.246, 6.983, 9.841], [7.367, 2.328, 12.875], [2.346, 9.605, 12.289], [7.672, 0.173, 7.62], [6.791, 5.971, 14.997], [0.144, 10.117, 7.827], [0.609, 8.67, 5.658], [5.844, 3.1, 6.957], [0.024, 8.908, 8.907], [0.727, 7.261, 6.459], [7.322, 1.73, 5.433], [7.575, 6.792, 13.82], [0.112, 2.691, 14.501], [1.992, 6.1, 10.303], [1.306, 0.767, 5.902], [0.179, 10.134, 6.196], [3.882, 9.53, 12.952], [0.671, 2.4, 7.874], [9.385, 6.979, 17.066], [3.73, 6.478, 6.725], [7.495, 7.1, 5.699], [5.148, 1.242, 9.722], [7.357, 3.101, 6.34], [3.735, 7.949, 16.057], [3.946, 10.178, 14.366], [7.402, 7.118, 22.139], [9.911, 3.703, 18.039], [8.839, 5.884, 13.438], [8.55, 1.868, 22.566], [4.561, 5.056, 18.85], [8.876, 3.62, 20.754], [4.044, 5.525, 16.014], [7.243, 1.579, 18.237], [3.299, 5.365, 22.564], [0.902, 3.616, 20.561], [0.863, 8.868, 22.519], [8.838, 0.098, 18.4], [7.96, 10.175, 15.082], [8.551, 8.866, 22.567], [6.221, 3.339, 18.451], [6.15, 3.62, 20.554], [2.529, 9.624, 15.921], [1.941, 3.043, 15.532], [0.48, 7.34, 18.246], [7.402, 3.618, 22.14], [3.305, 8.872, 22.563], [6.109, 8.87, 22.508], [4.741, 8.87, 21.033], [10.461, 5.369, 18.951], [9.993, 8.869, 21.044], [3.304, 1.869, 22.563], [7.862, 8.331, 14.205], [3.621, 3.618, 20.746], [7.259, 9.424, 18.457], [1.574, 4.935, 14.857], [9.231, 10.487, 16.498], [3.626, 7.119, 20.754], [9.362, 4.335, 16.235], [4.741, 1.87, 21.033], [7.405, 0.117, 22.14], [0.86, 1.87, 22.521], [9.993, 1.87, 21.046], [2.155, 3.617, 22.144], [5.677, 0.084, 18.062], [4.21, 5.509, 13.356], [8.874, 7.122, 20.748], [6.105, 5.369, 22.511], [2.155, 7.118, 22.144], [6.152, 7.117, 20.552], [0.904, 7.121, 20.56], [6.835, 1.407, 11.644], [3.625, 0.121, 20.747], [1.601, 9.034, 17.613], [3.677, 0.253, 17.151], [2.16, 0.118, 22.145], [9.923, 8.931, 19.012], [7.841, 5.743, 16.819], [6.385, 3.534, 13.29], [9.881, 1.857, 18.894], [4.82, 1.887, 18.921], [0.857, 5.373, 22.512], [7.705, 1.352, 14.081], [8.547, 5.371, 22.563], [4.738, 5.368, 21.035], [4.332, 6.904, 17.743], [6.109, 1.871, 22.507], [4.484, 8.861, 18.853], [1.491, 3.381, 17.425], [5.276, 4.298, 14.904], [7.964, 4.457, 18.428], [8.878, 0.118, 20.754], [0.903, 0.118, 20.564], [6.152, 0.118, 20.554], [2.829, 6.546, 14.729], [9.989, 5.372, 21.039], [1.58, 8.155, 14.785], [0.461, 8.549, 13.278], [7.221, 7.676, 19.045], [7.809, 4.882, 12.065], [6.281, 3.892, 16.53], [10.016, 10.286, 13.823], [6.344, 6.783, 17.621], [2.706, 10.105, 18.855], [2.521, 4.512, 18.761], [3.884, 2.851, 15.099], [5.942, 5.488, 9.778], [10.076, 4.659, 14.395], [2.311, 6.396, 18.071], [4.719, 0.999, 15.433]]}, "structure_after_r2SCAN": {"cell_angstrom": [10.5, 10.5, 28.0], "elements": "O O O O Si O Si O O O O O Si O O Si Si Si O Si Si O O O Si O Si O O Si O O O Si O O O O O Si Si O O Si O O O O O Si Si O O O O O O Si Si O Si O O O Si Si O O Si O O Si O O Hf Hf O O O O O O O O O Hf Hf O Hf O Hf Hf Hf Hf O O Hf O Hf O O O O O O O O Hf Hf O Hf Hf Hf O O O Hf O O O O O O Hf O Hf O O O O O O Hf Hf O O O Hf O O O O Hf Hf O Mg Li Li O O O Mg Mg O Li Mg O Li", "tags": "10110000110111101011100100001110110111110001000101110100000011100101001011211212112221121211122221221211121222221122222121121111121221211112221211111111111111", "positions_angstrom": [[3.111, 8.667, 9.904], [8.443, 6.073, 7.974], [4.034, 7.895, 13.003], [4.986, 10.088, 11.868], [9.724, 2.888, 8.456], [2.887, 0.908, 8.16], [4.263, 3.494, 7.128], [10.034, 6.24, 5.964], [0.738, 9.447, 10.235], [1.586, 0.803, 14.777], [4.219, 4.968, 6.461], [7.631, 5.17, 10.217], [3.66, 1.674, 9.334], [4.587, 6.626, 10.725], [9.942, 6.458, 10.412], [7.697, 0.242, 5.985], [0.285, 1.069, 13.778], [8.454, 5.959, 6.341], [6.204, -0.07, 15.994], [0.694, 5.836, 11.299], [4.852, 6.646, 12.356], [3.634, 6.554, 8.323], [2.22, 6.694, 6.158], [0.414, 1.548, 12.168], [1.938, 1.7, 7.074], [7.77, 4.581, 5.751], [6.352, 8.117, 6.245], [4.83, 7.526, 6.101], [9.603, 2.139, 9.933], [5.928, 0.368, 10.819], [0.423, 4.187, 11.528], [3.028, 2.708, 6.372], [8.911, 8.775, 9.097], [8.96, 5.547, 9.449], [8.655, 2.882, 7.268], [8.721, 3.07, 12.258], [6.461, 6.779, 12.466], [0.934, 6.65, 12.657], [2.735, 0.965, 10.513], [10.096, 2.736, 11.412], [7.491, 9.409, 8.628], [9.236, 10.458, 5.542], [0.541, 7.594, 8.059], [2.247, 9.884, 10.656], [6.641, 9.567, 5.513], [3.904, 3.24, 8.72], [10.012, 4.357, 9.09], [6.756, 9.748, 10.01], [6.643, 8.289, 7.828], [3.242, 7.027, 9.828], [7.338, 2.333, 12.81], [2.38, 9.663, 12.242], [7.672, 0.173, 7.62], [6.735, 5.971, 14.887], [0.144, 10.117, 7.827], [0.609, 8.67, 5.658], [5.844, 3.1, 6.957], [0.024, 8.908, 8.907], [0.727, 7.261, 6.459], [7.322, 1.73, 5.433], [7.562, 6.747, 13.731], [0.023, 2.568, 14.428], [2.03, 6.122, 10.356], [1.306, 0.767, 5.902], [0.179, 10.134, 6.196], [3.868, 9.533, 12.907], [0.671, 2.4, 7.874], [9.298, 6.924, 16.893], [3.73, 6.478, 6.725], [7.495, 7.1, 5.699], [5.135, 1.175, 9.661], [7.357, 3.101, 6.34], [3.625, 7.872, 15.897], [3.907, 10.129, 14.338], [7.308, 7.048, 21.999], [9.809, 3.626, 17.916], [8.822, 5.836, 13.333], [8.456, 1.799, 22.426], [4.459, 4.979, 18.694], [8.782, 3.55, 20.614], [3.931, 5.466, 15.847], [7.132, 1.516, 18.116], [3.206, 5.295, 22.424], [0.808, 3.546, 20.421], [0.769, 8.798, 22.379], [8.727, 0.033, 18.301], [7.901, 10.158, 14.993], [8.457, 8.797, 22.427], [6.115, 3.279, 18.32], [6.057, 3.551, 20.414], [2.437, 9.533, 15.824], [1.866, 2.931, 15.425], [0.385, 7.272, 18.107], [7.308, 3.549, 22.0], [3.212, 8.802, 22.423], [6.016, 8.8, 22.368], [4.648, 8.801, 20.893], [10.352, 5.303, 18.8], [9.9, 8.799, 20.904], [3.211, 1.799, 22.423], [8.093, 8.244, 14.09], [3.527, 3.549, 20.606], [7.157, 9.355, 18.325], [1.483, 4.804, 14.744], [9.151, 10.492, 16.39], [3.532, 7.049, 20.614], [9.244, 4.25, 16.116], [4.647, 1.801, 20.893], [7.311, 0.047, 22.0], [0.767, 1.8, 22.381], [9.899, 1.8, 20.906], [2.061, 3.547, 22.004], [5.576, 0.019, 17.943], [4.147, 5.478, 13.209], [8.78, 7.052, 20.608], [6.011, 5.3, 22.371], [2.061, 7.049, 22.004], [6.058, 7.047, 20.412], [0.81, 7.052, 20.42], [6.842, 1.443, 11.542], [3.531, 0.052, 20.607], [1.531, 8.965, 17.533], [3.566, 0.202, 17.041], [2.066, 0.048, 22.005], [9.821, 8.859, 18.864], [7.75, 5.674, 16.713], [6.374, 3.566, 13.175], [9.781, 1.787, 18.765], [4.705, 1.831, 18.784], [0.764, 5.303, 22.372], [7.61, 1.341, 14.014], [8.454, 5.302, 22.423], [4.645, 5.298, 20.895], [4.224, 6.841, 17.598], [6.015, 1.802, 22.367], [4.39, 8.785, 18.706], [1.386, 3.292, 17.294], [5.158, 4.252, 14.789], [7.862, 4.384, 18.307], [8.784, 0.049, 20.614], [0.81, 0.048, 20.424], [6.059, 0.048, 20.414], [2.645, 6.484, 14.585], [9.895, 5.302, 20.899], [1.345, 8.036, 14.819], [-0.178, 8.179, 13.616], [7.079, 7.621, 18.908], [7.727, 4.8, 12.02], [6.184, 3.839, 16.388], [9.884, 10.223, 13.758], [6.236, 6.707, 17.492], [2.59, 10.083, 18.749], [2.424, 4.433, 18.621], [3.81, 2.781, 14.957], [6.233, 6.199, 9.782], [9.984, 4.512, 14.307], [2.209, 6.313, 17.909], [4.623, 0.962, 15.365]]}, "run_times": ["melt and quench of 2 cells with the learned potential PET-MAD, 64 runs (158 atoms): 2,810 to 4,881 s each on 4 vCPUs (AMD EPYC, Intel Xeon).", "r²SCAN relaxation, 128 runs (158 atoms): 86 to 916 s each on 16 vCPUs (AMD EPYC, Intel Xeon).", "HSE06 single point, 4 runs (158 atoms): 367 to 1,049 s each on 16 vCPUs (AMD EPYC, Intel Xeon)."]}